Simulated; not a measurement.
{"series": "Guests put into the same voids of amorphous TaC, in which only the guest changes", "guest": "Ge", "host": "amorphous TaC", "what": "One extra Ge atom, put in turn into each cell's roomiest void and the roomiest that lies 4.5 Å or more from that, and the lowest way that was found out of the place in which it comes to rest. That can be the site of a host atom, which it has pushed away. These are single hops, often uphill or with neighbours moving too, and not a path across the film.", "method": "Plane-wave PAW DFT in our DFT code, in neutral cells at the host's own lattice, with a Gaussian smearing of 0.1 eV and no vibrational terms. r²SCAN relaxed the atoms to about 0.025 eV/Å, and ran climbing-image elastic bands to 0.06, at the one k-point (¼, ¼, ¼) and without the program's default test that a top has only one unstable direction. Its energies are single points with a search for lower electronic states, on a shifted 2×2×2 mesh, with a smooth cutoff centred on 510 eV, and are extrapolated to no smearing. PBEsol and RPBE have the same structures, scaled to the host's volume in that functional, with no relaxation or search of their own, so a very low barrier can come out negative. They start from r²SCAN's state, or for a foreign guest from V to Ni afresh, with a moment on it.", "search": "The learned potential PET-MAD-S 1.6 let the guest fall, up to six times, to any lower state that it found within 2 Å or behind a barrier under 0.3 eV. It then pulled it in up to 16 directions until it rested in a well 2 Å or more away, and relaxed up to six of those paths. r²SCAN ran up to four of the lowest. From r²SCAN's start, another learned potential then made bands to up to 32 points around the guest, and r²SCAN ran up to three of the lowest. Where r²SCAN met a lower start, both searches proposed again from there, for up to six rounds in all. r²SCAN's lowest band from the last start that moves the guest 1.8 Å or more is given, with any that ends in a well preferred.", "definitions": "The solution energy is the cell's with the guest, less the host's and that of an atom of the guest's element. Where the host relaxed to a lower state once the guest was taken out, that state is the reference (host_settled_by_eV). The barrier is the path's top over its start, and the top over the element is the sum of those two. Any settling of the glass along the path counts in its top and end. Where the guest's resting place includes the chief moves of a still lower state, which the same cell reached once a guest was taken out in another run, that one is the reference (host_settled_in_another_run_by_eV). An element's reference is its crystal, relaxed in each functional: diamond-type Ge. A rate is (kT/h) exp(−barrier/kT), with that prefactor assumed, for a guest that is already at the start. It ignores the hop back, and so is no rate of diffusion. Neighbours lie within 0.45 Å of the sum of the two covalent radii. Charges and volumes are Bader's, and are null where the program warned of unstable basins at or beside the guest, and for Be, whose charges proved erratic. Moments are Hirshfeld's, and in a host that is otherwise no magnet a small one on the cell alone may be an artefact. atoms_near lists those within 3.6 Å of the guest, by their x, y and z from it in Å. band is at the one k-point, and gives each image's distance of the guest from its start in Å, and its energy in eV. Of the other bands, an unfinished one was usually stopped as too high, so its top is no saddle, and one to no well ends under 0.05 eV below its top. band's_warnings are the program's own codes. estimated_change_at_a_relaxed_volume_eV comes from the pressures and the bulk modulus, and isn't included in any value.", "lab_check": "This missed its check. It rests on three loose measurements of Cu's activation energy, with a mark of 25% on average. The last probably includes the energy of solution, and our mean top over the element is 58% under it. We found no value that we could use for amorphous Ta–N, Ta–Si–N, Ti–Si–N, W–N or a carbide. In 32 scored cases in metallic glasses the same barrier was on average 53% off, and too low in all. So these single hops' barriers and rates shouldn't be taken for those of long-range diffusion. No solution energy was checked.", "known_errors": "Sites differ, so in nitrides and carbides a case's mean solution energy has a standard error of about 0.24 eV (34% of its typical size), and its mean barrier one of 0.23 eV (18%). In other hosts those are 0.16 eV (26%) and 0.18 eV (16%). A missed path leaves a barrier too high, and a missed site leaves a solution energy too high and usually its barrier too low. A settling of the glass that no run exposed counts as binding, and leaves a solution energy too low. The later rounds of the search lowered the first round's top by over 0.1 eV in 161 of 791 voids. In 5% of hops the motion across the top is chiefly the host's, so the barrier of the guest's own step may differ. In 15 cases, a search twice as hard from another seed moved 90 solution energies by a mean of 0.24 eV (31% of their mean size): 22 down and 14 up by over 0.1 eV, and at worst by 2.0. It moved 88 barriers by a mean of 0.29 eV (22% of their mean size): 22 down and 24 up by over 0.1 eV, and at worst by 2.5. It moved those 15 cases' mean barriers by a mean of 0.16 eV (12% of their mean size). Going from the one k-point to the mesh moved 1309 barriers of voids and vacancies by a mean of 0.05 eV (5% of their mean size), and a 3×3×3 mesh then moved 16 voids' barriers by a mean of 0.02 eV (1% of their mean size). VASP's r²SCAN, on the same structures, differed from 23 barriers by a mean of 0.005 eV (0.5% of their mean size). The test of a top's order left 13 voids' barriers unchanged, 12 of them in metallic glasses. Three more, in trial cells of nitrides, gave no comparison, as the repeat found a lower start. No larger cell was tried.", "the_host": {"cells": "3 periodic cells with no surface, chosen from four or five for a low energy and no strong Bragg peak, though so small a cell can be partly ordered or demixed. Learned potentials quenched them from the melt (NEP89, under 1 GPa, at about 800 K/ps; PET-MAD-S 1.6 at about 400 K/ps). The learned PET-MAD-S 1.6 annealed each briefly and kept whichever of 440 or more local disturbances, swaps of unlike atoms among them, lowered it, and r²SCAN relaxed it to about zero stress. Such a glass can still settle further, and a deposited film can be more porous, less pure or crystalline.", "atoms_in_a_cell": {"C": 56, "Ta": 56}, "in_r²SCAN_without_spin": {"density_g_cm3": 13.17, "one_cell's_rough_bulk_modulus_GPa": 240, "states_at_the_Fermi_level_per_eV_and_atom": 0.29, "mean_Bader_charges_e": {"C": -1.66, "Ta": 1.66}}}, "over_the_voids": {"solution_energy_eV": {"count": 6, "mean": {"r²SCAN": 1.0, "PBEsol": 0.4, "RPBE": 0.94}, "r²SCAN's_range": [2.52], "r²SCAN's_standard_error": 0.31, "methods'_agreement_beyond_0.05_eV": {"on_each_member's_sign": {"agree": 3, "disagree": 2, "too_close_to_tell": 1}, "on_each_pair's_order": {"agree": 12, "disagree": 1, "too_close_to_tell": 2}}}, "barrier_eV": {"count": 6, "mean": {"r²SCAN": 1.52, "PBEsol": 1.56, "RPBE": 1.39}, "r²SCAN's_range": [0.55, 2.9], "r²SCAN's_standard_error": 0.35, "methods'_agreement_beyond_0.05_eV": {"on_each_member's_sign": {"agree": 6, "disagree": 0}, "on_each_pair's_order": {"agree": 14, "disagree": 0, "too_close_to_tell": 1}}}, "top_over_the_element_eV": {"count": 6, "mean": {"r²SCAN": 2.53, "RPBE": 2.33}, "r²SCAN's_range": [1.56, 3.68], "r²SCAN's_standard_error": 0.35, "methods'_agreement_beyond_0.05_eV": {"on_each_member's_sign": {"agree": 6, "disagree": 0}, "on_each_pair's_order": {"agree": 13, "disagree": 0, "too_close_to_tell": 2}}}}, "voids": [{"cell": 1, "solution_energy_eV": {"PBEsol": -0.06, "RPBE": 0.51}, "barrier_eV": {"r²SCAN": 1.11, "PBEsol": 1.04, "RPBE": 0.97}, "top_over_the_element_eV": {"r²SCAN": 1.63, "PBEsol": 0.98, "RPBE": 1.48}, "end_over_start_eV": {"r²SCAN": 0.4, "PBEsol": 0.68, "RPBE": 0.53}, "log10_of_the_hop's_rate_per_s": {"100 °C": {"r²SCAN": -2.1, "PBEsol": -1.2, "RPBE": -0.2, "spread": 1.9}, "400 °C": {"r²SCAN": 4.8, "PBEsol": 5.3, "RPBE": 5.9, "spread": 1.1}}, "host_settled_in_another_run_by_eV": {"r²SCAN": 1.09}, "in_r²SCAN": {"start's_distance_from_the_void_Å": 1.0, "at_the_start": {"neighbours": {"C": {"count": 1, "shortest_Å": 2.14, "mean_Å": 2.14}, "Ta": {"count": 7, "shortest_Å": 2.66, "mean_Å": 2.77}}, "charge_e": -0.65, "volume_Å³": 18.6, "moment_μB": 0.0, "atoms_near": "C 1.38 1.16 1.15; Ta -2.23 -1.26 0.73; Ta 0.59 2.58 -0.45; Ta 0.15 -2.69 -0.25; Ta -1.35 0.33 -2.32; Ta 1.34 -0.83 2.23; Ta 2.87 0.21 -0.18; C -0.40 -2.19 1.89; C 1.99 1.32 -1.74; Ta -0.19 1.79 2.42; C -0.86 2.35 -2.01; C -3.16 -0.01 -0.89; C 2.56 -1.71 -1.25; Ta 1.74 -0.54 -2.83; C -1.11 3.16 0.84"}, "host_atoms_displaced_over_1_Å_at_the_start": {"C": 2, "Ta": 1}, "rise_in_the_cell's_pressure_on_insertion_GPa": 0.73, "estimated_change_at_a_relaxed_volume_eV": {"solution_energy": -0.04, "barrier": -0.05}, "at_the_top": {"neighbours": {"C": {"count": 2, "shortest_Å": 2.22, "mean_Å": 2.31}, "Ta": {"count": 6, "shortest_Å": 2.56, "mean_Å": 2.78}}, "charge_e": -0.23, "volume_Å³": 17.8, "moment_μB": 0.0, "atoms_near": "C -0.32 2.16 0.39; C 2.26 0.41 0.68; Ta -1.50 -2.07 0.19; Ta 0.85 1.18 2.12; Ta 1.53 1.84 -1.01; C 0.47 -2.50 1.10; Ta -0.50 -0.35 -2.80; Ta -1.75 1.94 -1.23; C -2.43 -0.86 -1.39; C -0.01 1.67 -2.56; Ta 2.24 -1.54 1.72"}, "moving_most_across_the_top": "the guest", "at_the_end": {"neighbours": {"C": {"count": 1, "shortest_Å": 2.12, "mean_Å": 2.12}, "Ta": {"count": 6, "shortest_Å": 2.48, "mean_Å": 2.76}}, "charge_e": -0.52, "volume_Å³": 19.3, "moment_μB": 0.0}, "jump_Å": 2.93, "neighbours_left_behind": 6, "other_atoms_that_moved_over_1_Å": [], "band": [[0.0, 0.0], [0.0, 0.12], [0.0, 0.12], [0.3, 0.26], [0.7, 0.79], [1.2, 1.0], [1.7, 0.95], [2.3, 0.73], [2.7, 0.58], [2.8, 0.52], [2.9, 0.37]], "other_bands'_tops_eV": ["1.06", "1.06", "1.06 (to no well)", "3.02 (unfinished)"], "moved_with_spin": false, "rise_in_the_cell's_pressure_from_start_to_top_GPa": 0.59}}, {"cell": 1, "doubts": ["Some of these results are doubtful; see the notes after them."], "solution_energy_eV": {"r²SCAN": 0.57, "PBEsol": 0.01}, "barrier_eV": {"r²SCAN": 0.99, "PBEsol": 1.0, "RPBE": 0.92}, "top_over_the_element_eV": {"r²SCAN": 1.56, "PBEsol": 1.0, "RPBE": 1.44}, "end_over_start_eV": {"r²SCAN": 0.63, "PBEsol": 0.74, "RPBE": 0.63}, "log10_of_the_hop's_rate_per_s": {"100 °C": {"r²SCAN": -0.4, "PBEsol": -0.6, "RPBE": 0.4, "spread": 1.0}, "400 °C": {"r²SCAN": 5.8, "PBEsol": 5.7, "RPBE": 6.2, "spread": 0.5}}, "host_settled_by_eV": {"r²SCAN": 1.11}, "in_r²SCAN": {"start's_distance_from_the_void_Å": 0.3, "at_the_start": {"neighbours": {"C": {"count": 2, "shortest_Å": 2.15, "mean_Å": 2.17}, "Ta": {"count": 7, "shortest_Å": 2.53, "mean_Å": 2.87}}, "charge_e": 0.09, "volume_Å³": 16.1, "moment_μB": 0.0, "atoms_near": "C 1.01 1.66 0.91; C 0.30 -1.69 1.35; Ta -2.53 0.04 -0.13; Ta 2.48 0.82 -0.39; Ta 1.51 -0.08 2.39; Ta 1.95 -2.20 0.14; Ta -1.32 -0.98 2.48; Ta -0.68 1.82 2.29; C 2.37 -0.72 -1.75; C -2.13 2.10 -0.74; C 0.46 -2.79 -1.38; Ta -1.14 -2.98 0.14; C 1.46 2.21 -1.95; C -2.69 0.76 1.83; C -1.45 3.07 0.04; C -2.39 -2.04 -1.32; C 3.16 -0.70 1.08; Ta -1.67 1.34 -2.75; Ta -0.78 -1.76 -2.93"}, "host_atoms_displaced_over_1_Å_at_the_start": {"C": 2, "Ta": 1}, "rise_in_the_cell's_pressure_on_insertion_GPa": 1.26, "estimated_change_at_a_relaxed_volume_eV": {"solution_energy": 0.02, "barrier": 0.0}, "at_the_top": {"neighbours": {"C": {"count": 3, "shortest_Å": 1.97, "mean_Å": 2.13}, "Ta": {"count": 8, "shortest_Å": 2.6, "mean_Å": 3.07}}, "charge_e": 0.51, "volume_Å³": 14.8, "moment_μB": 0.0, "atoms_near": "C 0.81 -0.52 1.72; C 1.63 0.41 -1.17; C -1.87 1.01 1.04; C -2.47 0.07 0.13; Ta -1.66 -0.70 -1.87; Ta 2.52 -1.10 0.51; Ta 1.90 2.10 0.19; Ta 1.38 -1.43 -2.43; Ta -2.22 2.12 -0.97; C -1.32 1.24 -2.70; Ta -0.76 -0.25 3.17; Ta -2.50 -2.09 0.68; Ta -0.90 2.85 1.50; Ta 0.89 1.91 -2.73; C 2.27 -2.64 -0.84"}, "moving_most_across_the_top": "C, 2.4 Å from the guest", "at_the_end": {"neighbours": {"C": {"count": 2, "shortest_Å": 1.96, "mean_Å": 2.0}, "Ta": {"count": 7, "shortest_Å": 2.58, "mean_Å": 2.97}}, "charge_e": 0.41, "volume_Å³": 14.8, "moment_μB": 0.0}, "jump_Å": 2.36, "neighbours_left_behind": 6, "other_atoms_that_moved_over_1_Å": [], "band": [[0.0, 0.0], [0.5, 0.13], [1.1, 0.58], [1.8, 0.7], [2.2, 0.98], [2.3, 0.81], [2.4, 0.57]], "other_bands'_tops_eV": ["1.09", "1.30 (unfinished)", "4.49 (unfinished)", "4.83 (unfinished)"], "moved_with_spin": false, "rise_in_the_cell's_pressure_from_start_to_top_GPa": 0.23}, "notes_on_the_results": {"doubts": ["The host settled by 1.1 eV around this guest, so its cell is no longer quite the one that other guests met."]}}, {"cell": 2, "doubts": ["Some of these results are doubtful; see the notes after them."], "solution_energy_eV": {"r²SCAN": 2.52, "PBEsol": 1.93, "RPBE": 2.43}, "barrier_eV": {"r²SCAN": 0.55, "PBEsol": 0.69, "RPBE": 0.48}, "top_over_the_element_eV": {"r²SCAN": 3.07, "PBEsol": 2.62, "RPBE": 2.91}, "end_over_start_eV": {"r²SCAN": -1.24, "PBEsol": -1.24, "RPBE": -1.17}, "log10_of_the_hop's_rate_per_s": {"100 °C": {"r²SCAN": 5.5, "PBEsol": 3.5, "RPBE": 6.4, "spread": 2.9}, "400 °C": {"r²SCAN": 9.1, "PBEsol": 8.0, "RPBE": 9.5, "spread": 1.5}}, "in_r²SCAN": {"start's_distance_from_the_void_Å": 1.1, "at_the_start": {"neighbours": {"C": {"count": 1, "shortest_Å": 1.96, "mean_Å": 1.96}, "Ta": {"count": 9, "shortest_Å": 2.54, "mean_Å": 2.82}}, "charge_e": -0.02, "volume_Å³": 13.5, "moment_μB": 0.0}, "host_atoms_displaced_over_1_Å_at_the_start": {}, "rise_in_the_cell's_pressure_on_insertion_GPa": 1.72, "estimated_change_at_a_relaxed_volume_eV": {"solution_energy": -0.05, "barrier": -0.09}, "at_the_top": {"neighbours": {"C": {"count": 1, "shortest_Å": 2.06, "mean_Å": 2.06}, "Ta": {"count": 7, "shortest_Å": 2.68, "mean_Å": 2.82}}, "charge_e": -0.08, "volume_Å³": 16.0, "moment_μB": 0.0, "atoms_near": "C -0.58 1.67 1.05; C -0.90 -0.90 2.12; Ta 2.68 -0.13 -0.01; Ta 0.46 1.56 -2.16; Ta 0.25 0.75 2.60; C -0.92 0.02 -2.60; Ta -1.34 -2.35 0.61; C -0.54 -2.44 -1.36; Ta -2.49 0.50 1.32; Ta 1.06 -1.94 1.99; Ta 0.84 -1.31 -2.61; C 2.21 0.35 -2.14; C 2.22 -0.08 2.25; C -3.00 -1.16 -0.13; Ta -1.36 3.13 -0.13; Ta -2.30 -1.49 -2.07; Ta 1.27 -3.21 -0.64; C -2.99 1.86 -0.44; C 0.71 3.34 -1.12"}, "moving_most_across_the_top": "C, 2.1 Å from the guest", "at_the_end": {"neighbours": {"C": {"count": 3, "shortest_Å": 2.08, "mean_Å": 2.2}, "Ta": {"count": 9, "shortest_Å": 2.53, "mean_Å": 2.87}}, "charge_e": 0.03, "volume_Å³": 14.2, "moment_μB": 0.0}, "jump_Å": 3.63, "neighbours_left_behind": 7, "other_atoms_that_moved_over_1_Å": [], "band": [[0.0, 0.0], [0.2, 0.39], [0.6, 0.64], [1.2, 0.37], [1.5, -0.49], [2.2, -1.47], [2.5, -0.63], [2.6, -0.3], [2.8, -0.27], [3.4, -0.66], [3.6, -1.16]], "band's_warnings": ["neb_end_point"], "other_bands'_tops_eV": ["0.64", "0.88 (unfinished)", "1.60 (unfinished)"], "moved_with_spin": false, "rise_in_the_cell's_pressure_from_start_to_top_GPa": 1.11}, "notes_on_the_results": {"doubts": ["Between its ends the band dips 0.3 eV below both, so the barrier isn't that of leaving the lowest state on the way."]}}, {"cell": 2, "took_the_site_of_a_host_atom": "C", "solution_energy_eV": {"r²SCAN": 0.99, "PBEsol": 0.34, "RPBE": 0.92}, "barrier_eV": {"PBEsol": 2.06, "RPBE": 1.8}, "top_over_the_element_eV": {"PBEsol": 2.4, "RPBE": 2.72}, "end_over_start_eV": {"PBEsol": 2.0, "RPBE": 1.72}, "log10_of_the_hop's_rate_per_s": {"100 °C": {"r²SCAN": -14.7, "PBEsol": -14.9, "RPBE": -11.4, "spread": 3.5}, "400 °C": {"r²SCAN": -2.2, "PBEsol": -2.3, "RPBE": -0.3, "spread": 2.0}}, "in_r²SCAN": {"start's_distance_from_the_void_Å": 3.2, "at_the_start": {"neighbours": {"C": {"count": 2, "shortest_Å": 1.99, "mean_Å": 2.19}, "Ta": {"count": 6, "shortest_Å": 2.66, "mean_Å": 2.81}}, "charge_e": 0.09, "volume_Å³": 16.9, "moment_μB": 0.0, "atoms_near": "C -1.54 0.53 1.15; C -0.01 1.75 -1.64; Ta -0.25 -0.07 -2.64; Ta -2.12 1.58 -0.63; Ta 1.99 -1.77 -0.55; Ta 2.14 0.35 1.66; C 1.35 -1.65 1.72; Ta -0.91 -0.86 2.55; C 1.48 2.59 0.88; C 3.17 0.01 -0.13; Ta -0.05 2.21 2.28; C -1.56 -2.44 1.33; C 1.50 -1.31 -2.64; Ta -3.22 -1.04 0.83; Ta 0.02 3.54 -0.62"}, "host_atoms_displaced_over_1_Å_at_the_start": {"C": 3, "Ta": 1}, "rise_in_the_cell's_pressure_on_insertion_GPa": 1.82, "estimated_change_at_a_relaxed_volume_eV": {"solution_energy": -0.06, "barrier": -0.18}, "at_the_top": {"neighbours": {"C": {"count": 2, "shortest_Å": 1.93, "mean_Å": 2.04}, "Ta": {"count": 6, "shortest_Å": 2.47, "mean_Å": 2.8}}, "charge_e": 0.45, "volume_Å³": 13.5, "moment_μB": 0.0, "atoms_near": "C -1.04 -1.61 -0.24; C 1.39 -0.32 1.59; Ta -0.23 1.79 -1.69; C -2.07 1.44 -0.30; Ta 0.25 -2.25 1.22; C 1.12 0.10 -2.33; Ta 1.21 2.08 1.12; Ta -2.30 -0.32 -1.36; C 2.64 -0.01 0.93; Ta 2.77 0.91 -1.20; Ta 1.97 -1.82 -1.87; C -0.48 2.43 2.27; C 2.10 -2.68 0.04; Ta 0.54 -0.28 3.49; Ta -0.57 -0.93 -3.42"}, "moving_most_across_the_top": "the guest", "at_the_end": {"neighbours": {"C": {"count": 3, "shortest_Å": 2.02, "mean_Å": 2.17}, "Ta": {"count": 7, "shortest_Å": 2.46, "mean_Å": 2.8}}, "charge_e": 0.24, "volume_Å³": 13.7, "moment_μB": 0.0}, "jump_Å": 2.76, "neighbours_left_behind": 6, "other_atoms_that_moved_over_1_Å": ["C 1.3"], "band": [[0.0, 0.0], [0.5, 0.34], [1.1, 1.11], [1.5, 0.96], [1.6, 1.05], [1.6, 1.34], [1.9, 1.75], [2.4, 2.03], [2.8, 1.96]], "other_bands'_tops_eV": ["6.08", "2.12 (unfinished)", "3.01 (unfinished)"], "moved_with_spin": false, "rise_in_the_cell's_pressure_from_start_to_top_GPa": 1.89}}, {"cell": 3, "solution_energy_eV": {"r²SCAN": 0.63, "PBEsol": -0.06, "RPBE": 0.48}, "barrier_eV": {"r²SCAN": 1.55, "PBEsol": 1.6, "RPBE": 1.5}, "top_over_the_element_eV": {"r²SCAN": 2.19, "PBEsol": 1.54, "RPBE": 1.98}, "end_over_start_eV": {"r²SCAN": 0.44, "PBEsol": 0.82, "RPBE": 0.54}, "log10_of_the_hop's_rate_per_s": {"100 °C": {"r²SCAN": -8.1, "PBEsol": -8.7, "RPBE": -7.3, "spread": 1.4}, "400 °C": {"r²SCAN": 1.5, "PBEsol": 1.2, "RPBE": 2.0, "spread": 0.8}}, "in_r²SCAN": {"start's_distance_from_the_void_Å": 1.0, "at_the_start": {"neighbours": {"C": {"count": 1, "shortest_Å": 2.12, "mean_Å": 2.12}, "Ta": {"count": 7, "shortest_Å": 2.67, "mean_Å": 2.98}}, "charge_e": 0.03, "volume_Å³": 16.9, "moment_μB": 0.0}, "host_atoms_displaced_over_1_Å_at_the_start": {"C": 2, "Ta": 2}, "rise_in_the_cell's_pressure_on_insertion_GPa": 0.54, "estimated_change_at_a_relaxed_volume_eV": {"solution_energy": -0.01, "barrier": -0.03}, "at_the_top": {"neighbours": {"C": {"count": 3, "shortest_Å": 1.97, "mean_Å": 2.17}, "Ta": {"count": 5, "shortest_Å": 2.61, "mean_Å": 2.91}}, "charge_e": 0.43, "volume_Å³": 13.9, "moment_μB": 0.0, "atoms_near": "C -0.44 -1.91 -0.18; C 2.19 -0.05 -0.36; C -2.17 0.84 -0.01; Ta -0.38 1.71 1.93; Ta -1.17 0.67 -2.25; Ta 1.67 1.64 -1.61; C -0.89 -0.18 2.74; C -1.74 -2.34 -0.43; C 0.78 2.87 0.15; C 0.35 -0.79 -3.07; Ta 2.59 1.55 1.06; C 1.33 -2.21 1.89; Ta 2.16 -1.21 -2.16; Ta -0.69 -2.48 -2.41; Ta -2.97 0.16 1.90; Ta 3.08 -1.55 0.90"}, "moving_most_across_the_top": "C, 2.3 Å from the guest", "at_the_end": {"neighbours": {"C": {"count": 1, "shortest_Å": 2.31, "mean_Å": 2.31}, "Ta": {"count": 7, "shortest_Å": 2.57, "mean_Å": 2.83}}, "charge_e": -0.55, "volume_Å³": 19.5, "moment_μB": 0.0}, "jump_Å": 2.03, "neighbours_left_behind": 5, "other_atoms_that_moved_over_1_Å": ["C 2.5", "C 1.3", "C 1.3", "Ta 1.1"], "band": [[0.0, 0.0], [0.1, 0.32], [0.2, 0.79], [0.2, 0.99], [0.3, 1.58], [0.6, 1.12], [1.0, 0.91], [1.5, 0.96], [2.0, 0.65], [2.0, 0.46], [2.0, 0.29]], "other_bands'_tops_eV": ["1.69", "3.03 (unfinished)", "3.50 (unfinished)", "4.96 (unfinished)"], "moved_with_spin": false, "rise_in_the_cell's_pressure_from_start_to_top_GPa": 0.7}}, {"cell": 3, "solution_energy_eV": {"r²SCAN": 0.78, "PBEsol": 0.27, "RPBE": 0.78}, "barrier_eV": {"r²SCAN": 2.9, "PBEsol": 2.96, "RPBE": 2.65}, "top_over_the_element_eV": {"r²SCAN": 3.68, "PBEsol": 3.23, "RPBE": 3.44}, "end_over_start_eV": {"r²SCAN": 2.23, "PBEsol": 2.07, "RPBE": 2.08}, "log10_of_the_hop's_rate_per_s": {"100 °C": {"r²SCAN": -26.3, "PBEsol": -27.1, "RPBE": -23.0, "spread": 4.1}, "400 °C": {"r²SCAN": -8.6, "PBEsol": -9.0, "RPBE": -6.7, "spread": 2.3}}, "in_r²SCAN": {"start's_distance_from_the_void_Å": 0.6, "at_the_start": {"neighbours": {"C": {"count": 3, "shortest_Å": 2.13, "mean_Å": 2.15}, "Ta": {"count": 7, "shortest_Å": 2.65, "mean_Å": 2.86}}, "charge_e": 0.14, "volume_Å³": 14.1, "moment_μB": 0.0, "atoms_near": "C -1.22 -0.47 -1.68; C 1.83 -0.73 -0.88; C -0.92 -1.73 -0.94; C 1.57 1.33 1.54; Ta 0.29 2.60 0.40; Ta 0.89 -2.51 0.05; Ta -2.40 1.20 -0.58; Ta -0.29 0.73 2.65; Ta -1.93 -1.47 1.36; C 1.84 0.04 -2.09; C -1.62 2.20 1.30; Ta 0.63 1.73 -2.52; Ta 3.01 1.14 -0.57; C -1.02 2.84 -1.50"}, "host_atoms_displaced_over_1_Å_at_the_start": {}, "rise_in_the_cell's_pressure_on_insertion_GPa": 1.24, "estimated_change_at_a_relaxed_volume_eV": {"solution_energy": -0.03, "barrier": -0.2}, "at_the_top": {"neighbours": {"C": {"count": 4, "shortest_Å": 2.07, "mean_Å": 2.16}, "Ta": {"count": 7, "shortest_Å": 2.52, "mean_Å": 3.0}}, "charge_e": 0.2, "volume_Å³": 15.8, "moment_μB": 0.0, "atoms_near": "C -1.99 0.47 -0.30; C -1.87 0.05 1.04; C 2.11 -0.12 0.44; C 2.04 0.76 -0.70; Ta 1.07 -1.77 1.43; Ta -1.34 0.58 -2.28; Ta 0.72 2.44 -1.13; Ta -0.08 -2.96 -0.90; C 0.67 -1.65 -2.53; C 0.18 -0.44 -3.22; Ta -2.97 -1.35 -0.29; Ta 2.67 -1.35 -1.40; Ta -2.43 2.14 0.83; Ta -1.87 -0.75 2.90"}, "moving_most_across_the_top": "the guest", "at_the_end": {"neighbours": {"C": {"count": 4, "shortest_Å": 2.03, "mean_Å": 2.12}, "Ta": {"count": 6, "shortest_Å": 2.5, "mean_Å": 2.79}}, "charge_e": 0.57, "volume_Å³": 11.7, "moment_μB": 0.0}, "jump_Å": 2.52, "neighbours_left_behind": 5, "other_atoms_that_moved_over_1_Å": ["C 1.0"], "band": [[0.0, 0.0], [0.2, 0.77], [0.3, 1.37], [0.2, 1.72], [0.4, 1.95], [1.0, 2.68], [1.6, 2.93], [2.1, 2.69], [2.4, 2.3], [2.5, 2.18]], "other_bands'_tops_eV": ["2.93", "3.56 (unfinished)", "4.21 (unfinished)"], "moved_with_spin": false, "rise_in_the_cell's_pressure_from_start_to_top_GPa": 2.21}}], "run_times": ["a search for paths on the learned potential PET-MAD-S 1.6 (113 atoms): 3,049 s on 16 vCPUs (AMD EPYC).", "r²SCAN relaxations and elastic bands in our DFT code, for a guest in a void, 17 runs (113 atoms): 35 to 161 s each on one H100.", "searches for saddles and their ends with a learned potential, and not DFT, 8 runs (113 atoms): 33 to 150 s each on one shared H100.", "a search for paths on the learned potential PET-MAD-S 1.6, 3 runs (113 atoms): 1,421 to 1,889 s each on 4 vCPUs (Intel Xeon).", "searches for lower electronic states, and single points in r²SCAN, PBEsol and RPBE, in our DFT code, 9 runs (112 to 113 atoms): 33 to 117 s each on one H100.", "r²SCAN relaxation of an element's crystal in our DFT code (2 atoms): 7 s on 8 vCPUs (AMD EPYC).", "PBEsol relaxation of an element's crystal in our DFT code (2 atoms): 6 s on 8 vCPUs (AMD EPYC).", "RPBE relaxation of an element's crystal in our DFT code (2 atoms): 7 s on 8 vCPUs (AMD EPYC).", "searches for lower electronic states, and single points in r²SCAN, PBEsol and RPBE, in our DFT code, 2 runs (112 atoms): 33 to 38 s each on one H200."]}